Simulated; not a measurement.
{"formula": "CmTeCl", "space_group": "P4/nmm", "property": "band gap", "method": {"name": "HSE06, without phonons or spin–orbit coupling", "program": "dft", "known_error": "We have no test on such magnets, and in our tests on four magnetic dioxides of actinides HSE06 missed the measured gap by 0.3 eV on average."}, "notes": ["HSE06 with spin–orbit coupling isn't set up here for magnets.", "The remaining notes are on the crystal's structure and ground state.", "Nearly all the compounds of Cm from which the hull is built are copies of like elements' compounds, so a missing competing phase is likelier than usual.", "The ground state's two gaps alone don't show whether spin–orbit coupling has inverted the bands.", "r²SCAN+rVV10 can choose the wrong magnetic order, or give one to a crystal that really has none."], "caution": "The crystal's structure or ground state is in some doubt; see the notes after the results.", "structure": {"origin_choice": 2, "cell": {"a": 4.412, "c": 8.107}, "sites": [["Cm", "2c", 0.25, 0.25, 0.2404], ["Te", "2c", 0.25, 0.25, 0.6361], ["Cl", "2a", 0.75, 0.25, 0]], "relaxed_in": "r²SCAN+rVV10", "starting_structure": "a calculated one, made by putting other elements into a structure from the Materials Project or the Crystallography Open Database, with its cell estimated from like compounds, by learned potentials and a fit to DFT's volumes"}, "values": {"band_gap_eV": 0.78, "gap_type": "direct", "valence_top_at": "Γ", "conduction_bottom_at": "Γ", "least_direct_gap_eV": 0.78, "band_gap_with_spin_orbit_eV": null}, "ground_state": {"method": "r²SCAN+rVV10", "program": "dft", "energy_above_hull_meV_per_atom": 0, "band_gap_eV": 0.55, "band_gap_with_spin_orbit_eV": 0.18, "magnetic_order": "ferromagnetic"}, "notes_on_the_results": {"notes": ["Both edges belong to the majority spin.", "Spin–orbit coupling, which is left out, splits the 5f bands of curium, and may change this gap markedly.", "The remaining notes are on the crystal's structure and ground state.", "The gap depends on the magnetic order: on the k-points of the final runs in r²SCAN+rVV10, an order with opposed spins at +2.0 meV per Cm has a gap about 0.4 eV wider than the given order's."]}, "run_times": {"this_property": ["HSE06 single point with band energies, 2 runs (6 atoms, 75 k-points, bands at 2 k-points, spin-polarised): 57 to 67 s each on 16 vCPUs.", "PBEsol+U single point, 2 runs (6 atoms, 18 k-points, spin-polarised): 6 s each on 4 vCPUs (AMD EPYC).", "PBEsol+U search for the lowest filling of the orbitals (6 atoms, 18 k-points, spin-polarised, light settings): 5 s on 4 vCPUs (AMD EPYC).", "Together these used 34 vCPU-minutes."]}}